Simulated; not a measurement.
{"formula": "Y2O2Te", "space_group": "Fddd", "property": "lattice thermal conductivity", "of": {"temperature_K": 300}, "method": {"name": "the phonons' Boltzmann equation with three-phonon, four-phonon and isotope scattering, and wave-like tunnelling between branches, on forces from r²SCAN", "program": "The DFT code, phono3py 4.13 and FourPhonon 1.3, with our own scripts for the force constants", "known_error": "In our test of r²SCAN near 300 K on 44 crystals that are bonded in three dimensions, it lay typically 13% above single crystals' measured values and 50% above polycrystals', and one in ten was off by a factor of 2."}, "notes": ["The crystal is taken as perfectly ordered, and any mixing of its elements on one kind of site, as in a solid solution, would usually lower the conductivity, and greatly if their masses differ widely.", "The conductivity is a mean over directions, for the perfect lattice as it is at 0 K, whether or not that survives to this temperature.", "The force constants were fitted to the forces in 128 randomly displaced supercells, with Born charges found by perturbation theory with r²SCAN.", "The strongest bonds set the cubic forces' share, which says little of a loosely held atom.", "The carriers' medians are weighted by the heat that each mode carries, and that of the free path needn't be the product of the other two. These medians follow whichever modes still carry the heat, so more scattering can raise them.", "Branches are counted from the lowest at each wavevector.", "The phonons' mesh has 900 wavevectors, and a listed mode's share of the heat is that of all its equivalent wavevectors together. The modes nearest Γ also stand for the longer waves that the mesh misses, so their shares, and those of the lowest frequencies, depend on the mesh.", "Tunnelling between branches is in the conductivity, and is left out of the shares of the heat and of the medians.", "Wavevectors q are in the reciprocal axes of the conventional cell.", "The values leave out spin–orbit coupling.", "The remaining notes are on the crystal's structure and ground state.", "The gap in r²SCAN is typically 20 to 30% too narrow, by our tests.", "With spin–orbit coupling a gap in r²SCAN is usually too narrow, so it needn't be nearer the real one than the gap without."], "caution": "The crystal's structure or ground state is in some doubt; see the notes after the results.", "values": {"conductivity_W_per_m_K": 4.9, "conductivity_by_axis_W_per_m_K": {"a": 5.5, "b": 4.0, "c": 5.2}, "isotopically_pure_conductivity_W_per_m_K": 5.0, "conductivity_in_100_nm_grains_W_per_m_K": 3.7, "conductivity_by_axis_within_one_100_nm_grain_W_per_m_K": {"a": 4.0, "b": 2.9, "c": 4.1}, "frequency_below_which_heat_is_carried_in_100_nm_grains_cm-1": {"50%": 74, "90%": 198}, "percent_of_heat_by_the_lowest_three_branches_in_100_nm_grains": 53, "lattice_thermal_diffusivity_mm2_per_s": 2.6, "isochoric_heat_capacity_MJ_per_m3_K": 1.91, "heat_carriers": {"median_free_path_nm": 20, "median_speed_km_per_s": 2.3, "median_lifetime_ps": 9.6, "percent_of_heat_capacity_that_carries_half_the_heat": 2.6}, "frequency_below_which_heat_is_carried_cm-1": {"50%": 62, "90%": 178}, "percent_of_heat_by_frequency_cm-1": {"0 to 25": 11, "25 to 50": 26, "50 to 75": 24, "75 to 100": 11, "100 to 125": 7, "125 to 150": 6, "150 to 175": 5, "175 to 200": 3, "200 to 225": 2, "225 to 250": 1, "over 250": 5}, "percent_of_heat_by_branch": {"1": 22, "2": 21, "3": 20, "4": 7, "5": 4, "6": 2, "7 to 30": 25}, "modes_that_carry_the_most_heat": [{"branch": 3, "at": "q = (1/9, 0, 0)", "equivalent_wavevectors": 2, "frequency_cm-1": 25, "speed_km_per_s": 4.7, "lifetime_ps": 83, "percent_of_heat": 2.7}, {"branch": 3, "at": "q = (1/9, 1/5, 0)", "equivalent_wavevectors": 4, "frequency_cm-1": 44, "speed_km_per_s": 5.1, "lifetime_ps": 28, "percent_of_heat": 2.4}, {"branch": 3, "at": "q = (0, 0, 1/5)", "equivalent_wavevectors": 2, "frequency_cm-1": 34, "speed_km_per_s": 5.3, "lifetime_ps": 36, "percent_of_heat": 2.0}, {"branch": 3, "at": "q = (0, 1/5, 0)", "equivalent_wavevectors": 2, "frequency_cm-1": 38, "speed_km_per_s": 5.7, "lifetime_ps": 24, "percent_of_heat": 1.7}, {"branch": 2, "at": "q = (0, 1/5, 0)", "equivalent_wavevectors": 2, "frequency_cm-1": 17, "speed_km_per_s": 2.4, "lifetime_ps": 130, "percent_of_heat": 1.6}, {"branch": 1, "at": "q = (1/9, 0, 0)", "equivalent_wavevectors": 2, "frequency_cm-1": 13, "speed_km_per_s": 2.5, "lifetime_ps": 180, "percent_of_heat": 1.6}, {"branch": 1, "at": "q = (1/9, 0, 1/5)", "equivalent_wavevectors": 4, "frequency_cm-1": 20, "speed_km_per_s": 2.5, "lifetime_ps": 82, "percent_of_heat": 1.6}, {"branch": 3, "at": "q = (1/9, 0, 1/5)", "equivalent_wavevectors": 4, "frequency_cm-1": 46, "speed_km_per_s": 5.2, "lifetime_ps": 15, "percent_of_heat": 1.3}], "heat_capacity_weighted_anharmonic_linewidth_percent_of_frequency": 1.7, "cubic_forces_at_classical_thermal_displacements_percent_of_harmonic": 15, "four_phonon_percent_of_heat_carrying_phonons_scattering": 6, "tunnelling_percent_of_conductivity": 5}, "structure": {"origin_choice": 2, "cell": {"a": 7.129, "b": 10.046, "c": 10.552}, "sites": [["Y", "16f", 0.125, 0.4454, 0.125], ["O", "16g", 0.125, 0.125, 0.4929], ["Te", "8a", 0.125, 0.125, 0.125]], "relaxed_in": "r²SCAN", "starting_structure": "a calculated one from the Alexandria database"}, "ground_state": {"method": "r²SCAN", "program": "dft", "energy_above_hull_meV_per_atom": 71, "magnetic_order": "none"}, "notes_on_the_results": {"notes": ["The conductivity would be 7% higher without four-phonon scattering, and 2% higher in the relaxation-time approximation.", "Our own correction for the longest sound waves, which phono3py's mesh samples poorly, gives 8% of the conductivity.", "The grains' walls are taken to scatter every phonon. The conductivity in grains includes 0.27 W/(m K) of tunnelling, which was calculated again with the walls' scattering added to the modes' widths. The values by axis within one grain include tunnelling.", "Tunnelling isn't calculated again for the mean values without four-phonon scattering and with one isotope of each element, but is held at 0.27 W/(m K).", "By the fitted force constants, the lowest optical mode at Γ is 58 cm⁻¹, moving the atoms mostly along a, with 56% of its kinetic energy on Te and 43% on Y; and the lowest mode of the waves that double the cell, at the zone-boundary point q = (0, 1, 0), is 40 cm⁻¹, with 53% of its kinetic energy on Te and 42% on Y. Under 40 cm⁻¹ the fit can be off by tens of cm⁻¹, and can hide a weak instability. A mode can be low because its atoms are heavy, so these shares needn't show which atom is held most loosely.", "A separate calculation of its harmonic spectrum, by frozen waves, found no imaginary mode at its own wavevectors.", "The remaining notes are on the crystal's structure and ground state.", "The crystal lies 71 meV per atom above another structure of this formula, one from the Materials Project in space group I4/mmm."]}, "run_times": {"this_property": ["Drawing of randomly displaced supercells: 2 s on 4 vCPUs (Intel Xeon).", "r²SCAN single point, 128 runs: from 8 s (30 atoms, 4 k-points) to 52 s (40 atoms, 2×2×2 k-mesh) on 4 vCPUs (Intel Xeon), summing to 49 min.", "r²SCAN single point, 4 runs: from 9 s (50 atoms, 9 k-points) to 22 s (30 atoms, 18 k-points) on 16 vCPUs, summing to 57 s.", "r²SCAN DFPT permittivity and Born charges with their ground state (10 atoms, 72 k-points, further k-points of its own for the field's response): 32 s on 16 vCPUs (Intel Xeon).", "phono3py and FourPhonon, phonon Boltzmann transport with three-phonon scattering and randomly sampled four-phonon processes, after a fit of force constants to given forces (10 atoms, 900 three-phonon q-points): 2.9 min on 16 vCPUs (AMD EPYC).", "Together these used 4.5 vCPU-hours."]}}